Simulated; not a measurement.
{"material": "amorphous Hf₄₈Y₂₅La₁₈Al₉ oxide", "nominal_atomic_percent": {"Al": 3.28, "Hf": 17.52, "La": 6.57, "O": 63.5, "Y": 9.12}, "how_its_cells_were_made": "The learned potential PET-MAD-S 1.6 cooled 6 melts of about 100 atoms (starting temperature 4000 to 4500 K) at 95 to 270 K/ps, with its pressure corrected to DFT's, to 45% of their starting temperature, and then to 300 K in a few ps. VASP, in r²SCAN+rVV10 without spin, then relaxed each glass's atoms and volume at 0 K. Springs kept the hot anions from pairing. So fast a quench leaves more disorder than a real glass has, and the composition may really crystallise or unmix.", "cell": "Number 4 of 6. One cell's values scatter about the glass's.", "atoms_in_the_cell": {"Al": 3, "Hf": 18, "La": 7, "O": 66, "Y": 10}, "structure": {"method": "A learned potential's quench, last relaxed in r²SCAN+rVV10 by our DFT code.", "cubic_cell_side_angstrom": 11.229, "positions_angstrom": {"Al": [[9.13, 10.26, 7.51], [1.48, 0.22, 4.67], [4.97, 9.53, 11.13]], "Hf": [[5.25, 4.18, 2.91], [7.88, 8.18, 9.59], [6.71, 11.18, 9.0], [6.67, 2.08, 5.87], [9.55, 10.81, 4.2], [10.95, 4.2, 2.41], [0.25, 8.07, 5.28], [3.49, 9.1, 4.33], [0.85, 0.65, 7.7], [2.39, 3.44, 5.51], [4.65, 0.5, 2.87], [3.0, 0.24, 10.18], [10.23, 6.77, 7.77], [2.68, 3.54, 0.92], [10.22, 7.8, 1.95], [4.02, 3.01, 8.65], [8.03, 2.43, 2.81], [1.16, 6.31, 11.08]], "La": [[11.18, 9.63, 10.42], [7.23, 4.7, 8.31], [8.07, 10.54, 1.19], [2.92, 8.34, 8.01], [0.7, 3.96, 8.65], [10.01, 2.81, 5.79], [8.18, 5.23, 0.59]], "O": [[9.78, 7.11, 5.77], [0.04, 1.82, 9.18], [7.26, 9.4, 8.05], [5.11, 9.75, 3.27], [2.64, 10.74, 3.46], [4.12, 9.83, 9.6], [5.35, 0.69, 4.73], [1.58, 10.41, 8.95], [5.11, 1.23, 9.27], [0.21, 9.91, 4.71], [4.06, 2.42, 2.14], [6.56, 7.69, 4.95], [9.48, 3.17, 1.4], [11.16, 6.17, 9.54], [6.74, 3.55, 1.51], [7.81, 9.92, 3.46], [0.69, 7.79, 7.25], [6.81, 6.57, 10.35], [9.3, 4.07, 3.79], [6.65, 9.67, 10.54], [2.8, 1.65, 4.9], [7.32, 1.06, 10.73], [10.42, 5.74, 1.18], [6.48, 3.1, 4.11], [2.78, 4.16, 7.42], [4.51, 11.11, 0.65], [6.48, 1.03, 2.16], [8.33, 1.35, 4.77], [1.56, 5.22, 1.65], [8.64, 0.28, 8.7], [10.04, 0.17, 0.1], [6.78, 5.17, 6.05], [4.38, 9.43, 6.07], [8.42, 7.15, 2.56], [0.64, 8.01, 0.73], [0.95, 2.75, 1.63], [1.63, 11.13, 0.3], [9.76, 8.89, 8.57], [2.63, 7.27, 10.15], [8.33, 6.72, 8.28], [2.23, 4.58, 10.42], [8.02, 2.8, 7.1], [4.6, 6.7, 7.97], [10.28, 9.76, 2.39], [1.02, 4.27, 4.27], [8.7, 3.98, 9.96], [4.99, 8.01, 0.71], [6.34, 0.34, 6.98], [2.77, 1.39, 8.32], [0.19, 7.09, 3.47], [8.78, 9.84, 5.84], [5.29, 4.07, 9.79], [4.18, 4.93, 1.28], [10.34, 4.82, 7.22], [0.05, 1.08, 4.04], [0.91, 2.47, 6.63], [9.09, 8.36, 0.05], [9.22, 0.86, 2.5], [3.34, 2.26, 10.72], [4.94, 2.68, 6.89], [10.39, 0.23, 6.84], [4.11, 7.35, 3.55], [2.24, 7.67, 5.18], [2.02, 10.86, 6.27], [3.81, 4.67, 4.48], [6.35, 5.73, 3.13]], "Y": [[2.3, 6.11, 3.49], [5.6, 2.08, 0.19], [8.15, 6.1, 4.61], [6.65, 9.83, 5.4], [4.59, 6.22, 10.47], [9.28, 1.88, 10.15], [6.15, 7.85, 2.67], [5.06, 6.34, 5.82], [4.05, 0.5, 6.55], [0.16, 0.67, 1.76]]}}, "density": {"method": "The volume that VASP's r²SCAN+rVV10 gave after the learned potential's quench.", "known_error": "It was 4% from the measured density (root mean square) in 45 oxide glasses and dense films.", "g_per_cm3": 7.28}, "thermal_conductivity": {"method": "Calculated by the harmonic theory of Allen and Feldman, in r²SCAN+rVV10 without spin, by our plane-wave PAW DFT code. That relaxed the cell's atoms again at its volume, to 0.003 eV/Å, and found its force constants by perturbation theory, at 500 eV and Γ. They were interpolated to 4×4×4 wavevectors, with the long-ranged forces of the Born charges. A mode's diffusivity sums its couplings to the others by the heat flux, and we gave that sum's delta function a Gaussian's standard deviation of 1 meV, which is four spacings of the lower half of the modes. The modes have Bose–Einstein statistics, and the structure is frozen at every temperature. Anharmonicity, the long free paths of sound waves, any electrons' heat and a film's interfaces are left out.", "known_error": "It usually reads low, and it failed its check on films. For about 55 bulk oxide glasses at room temperature, it gave a median 0.8 of the measured value, and 0.65 to 1.1 for eight in ten. About a quarter of those were measured as diffusivities, which we multiplied by our own heat capacities. For 19 oxide and nitride films the median was 0.8 too, but that range was 0.5 to 1.6, and it predicted the changes between one laboratory's films no better than assuming none. In–Zn and In–Ga–Zn oxides read 0.45 to 0.75, and no oxide of Hf or Zr could be checked. Other temperatures are nearly unchecked, and the cold values can be much lower still, as Si₃N₄'s was at 100 K.", "cautions": ["Some of these results are doubtful; see the notes after them."], "at_300_k_w_per_m_k": 0.784, "along_x_y_and_z_at_300_k_w_per_m_k": [0.847, 0.734, 0.771], "by_temperature_w_per_m_k": {"100 K": 0.403, "150 K": 0.55, "200 K": 0.656, "250 K": 0.731, "300 K": 0.784, "400 K": 0.848, "500 K": 0.883, "600 K": 0.904}, "notes_on_the_results": {"cautions": ["In this cell, the Bragg reflections are near or over our limit for a glass, so there may be some crystalline order."]}}, "dielectric_response": {"method": "Perturbation theory in r²SCAN+rVV10 by our DFT code, on a shifted 2×2×2 mesh, with the ions' part from the harmonic modes at Γ. One soft mode can dominate that part in a cell.", "known_error": "These weren't themselves checked against measurements. In 356 oxide cells both constants were a median 2% above those of a method in VASP, whose static constant erred by about 25% against measured oxides. That one was 1.6 to 1.8 times too high for five of nine films with much La or Zr, and only 0.4 to 0.6 of the four highest measured constants, those of Nb₂O₅, SrTa₂O₆, LaLuO₃ and a bismuth borate.", "electronic_dielectric_constant": 4.09, "static_dielectric_constant": 19.0, "mean_born_charges_e": {"Al": 2.87, "Hf": 4.79, "La": 4.1, "O": -2.45, "Y": 3.83}}, "notes_on_the_results": {"remarks": ["1 of the 6 melts showed Bragg peaks at first, and ended amorphous only when cooled again, faster."]}, "run_times": ["r²SCAN+rVV10 relaxation, perturbation theory with a field and Allen–Feldman sums in our DFT code (104 atoms): 1,049 s on 16 vCPUs (AMD EPYC)."]}